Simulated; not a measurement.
{"formula": "BaZnTe2O7", "space_group": "Ama2", "property": "point defect", "of": {"defect": "S on O's site", "site": ["O", "8c", 0.006, 0.1443, 0.6894]}, "method": {"name": "HSE06 supercell at one k-point, with the atoms held where r²SCAN left them after a search in PBEsol, and corrected for its size", "program": "VASP 6.6.1, with our DFT code for the band gap and the permittivities, and pydefect 0.10.1 for the correction"}, "notes": ["An electron that might trap itself beside it wasn't sought. Only the nearest neighbours are listed, so longer bonds may be left out.", "The remaining notes are on the crystal's structure and ground state.", "The gap of an oxide of Zn, Cd, In or tetravalent Sn in r²SCAN is often half the real one."], "caution": "Some of these results are doubtful; see the notes after them.", "structure": {"cell": {"a": 5.56, "b": 15.405, "c": 7.323}, "sites": [["Ba", "4b", 0.25, 0.2105, 0], ["Zn", "4b", 0.25, 0.1152, 0.4838], ["Te", "4b", 0.25, 0.4223, 0.7385], ["Te", "4b", 0.25, 0.4266, 0.2547], ["O", "4a", 0, 0, 0.1287], ["O", "4b", 0.25, 0.3654, 0.4985], ["O", "4b", 0.25, 0.4841, 0.9669], ["O", "8c", 0.006, 0.1443, 0.6894], ["O", "8c", 0.0061, 0.3442, 0.8092]], "relaxed_in": "r²SCAN", "starting_structure": "a measured one from the Crystallography Open Database"}, "values": {"host_band_gap_eV": 3.57, "stable_charges": null, "transition_levels": [{"charges": "+2/0", "above_valence_band_eV": 1.39, "below_conduction_band_eV": 2.19}, {"charges": "0/-2", "above_valence_band_eV": null, "below_conduction_band_eV": null}]}, "ground_state": {"method": "r²SCAN", "program": "our DFT code", "energy_above_hull_meV_per_atom": 0, "magnetic_order": "none"}, "notes_on_the_results": {"notes": ["Charges from +2 to −2 were calculated, in a supercell of 88 atoms whose images lie 10.2 Å apart. There, at one mean-value k-point, away from Γ, VASP relaxed 19 defect structures with PBEsol, and then, with r²SCAN, the best at each charge that the defect held. A relaxation stops, often at its first step in the second functional, once it is predicted to gain under 4 meV more in the first or 8 meV in the second, and that gain is counted. One that runs out of steps may have up to 50 meV left. The size correction (after Kumagai and Oba) uses a static permittivity of 9.3 to 19.0 by axis. Of three sites it is on the one that is lowest at a charge of 0, by 0.15 and 0.41 eV in PBEsol. Its other charges were started only there, and on another site its levels may differ. Of the five sites that O has, only three were calculated.", "VASP then ran HSE06 on five of the defect's structures and on the perfect cell, with the atoms held. Those are the states that were stable in r²SCAN or might become so, and the hybrid hasn't tested any other charge. The valence-band top is the perfect cell's highest level, moved by r²SCAN's step from its k-point to the true top, and the gap of 3.6 eV is HSE06's by our DFT code. These values leave out spin–orbit coupling, which hardly changes the ground state's gap.", "The study in r²SCAN has these doubts. At a charge of −2, but for the move of the conduction-band bottom to HSE06's, electrons are bound hardly more deeply than in the perfect crystal, if at all, and may lie on the host. So that charge isn't counted. Whether a charge more negative than 0 is stable isn't known, since that turns on an energy that this method can't give. The hybrid ran only on its structures, so a level beside a charge of −2 isn't settled here either.", "As the Fermi level rises through the gap, the defect's charge seems to go from +2 to 0, then −2. (+2/0) lies 1.39 eV above the valence-band top and 2.19 eV below the conduction-band bottom. It takes more than one electron at once (negative U), and there the charge +1 lies 0.53 eV higher. (0/−2) isn't settled, and came out 2.84 eV above the valence-band top and 0.74 eV below the conduction-band bottom. It takes more than one electron at once (negative U), and there the charge −1 lies 0.45 eV higher.", "Counting from the valence-band top, the study from r²SCAN's energies, in the same gap, has (+2/0) at 1.41 eV; (0/−2) at 2.94 eV. Not all of that study's levels are settled.", "At a charge of 0, it has 1 Zn at 2.26 Å, 1 Te at 2.27 Å and 1 O at 2.65 Å, where O had 1 Te at 1.86 Å, 1 Zn at 2.08 Å and 1 O at 2.71 Å, and lies 0.3 Å off the site. At a charge of −2, it has 1 Zn at 2.26 Å, 1 Te at 2.26 Å and 1 O at 2.61 Å, where O had 1 Te at 1.86 Å, 1 Zn at 2.08 Å and 1 O at 2.71 Å, and lies 0.3 Å off the site. At a charge of +2, it has 1 O at 1.67 Å, where O had 1 Te at 1.86 Å and 1 Zn at 2.08 Å (of which 1 Zn is now 2.57 Å away and 1 Te is now 2.43 Å away), and lies 0.7 Å off the site, and 2 O atoms have moved 0.6 to 0.7 Å off their sites.", "HSE06 often makes so wide a gap too narrow, by a few tenths of an eV or, in the widest, by over 2 eV, so levels may lie further from one edge or both than is given, and one just inside the true gap may be missed."], "on_the_method": {"known_error": "This sort of defect wasn't checked systematically, but donors' levels deeper than 0.1 eV were 0.3 eV from measured ones on average, and anion vacancies' 0.5 eV."}}, "run_times": {"this_property": ["Our DFT code, r²SCAN single point (22 atoms, 36 k-points): 19 s on 4 vCPUs (AMD EPYC).", "Our DFT code, HSE06 single point with band energies (22 atoms, 36 k-points, bands at 2 k-points): 2.7 min on 16 vCPUs (AMD EPYC).", "Our DFT code, r²SCAN single point with band energies (22 atoms, 64 k-points, bands at 4 k-points): 25 s on 4 vCPUs (AMD EPYC).", "Our DFT code, r²SCAN DFPT Γ-point phonons, permittivity and Born charges with their ground state (22 atoms, 48 k-points, further k-points of its own for the field's response): 2.1 min on 16 vCPUs (AMD EPYC).", "pydefect, finite-size charge corrections, 22 runs: 2 to 4 s each on 4 vCPUs, summing to 56 s.", "Its runs, timed or not, include those on the perfect crystal, and the semilocal search for the defect's structures."]}}